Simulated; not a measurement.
{"formula": "Ca3SF3", "space_group": "R-3", "property": "lattice thermal conductivity", "of": {"temperature_K": 300}, "method": {"name": "the phonons' Boltzmann equation with three-phonon, four-phonon and isotope scattering, and wave-like tunnelling between branches, on forces from r²SCAN", "program": "The DFT code, phono3py 4.13 and FourPhonon 1.3, with our own scripts for the force constants", "known_error": "In our test of r²SCAN near 300 K on 44 crystals that are bonded in three dimensions, it lay typically 13% above single crystals' measured values and 50% above polycrystals', and one in ten was off by a factor of 2."}, "notes": ["The crystal is taken as perfectly ordered, and any mixing of its elements on one kind of site, as in a solid solution, would usually lower the conductivity, and greatly if their masses differ widely.", "The conductivity is a mean over directions, for the perfect lattice as it is at 0 K, whether or not that survives to this temperature.", "The force constants were fitted to the forces in 100 randomly displaced supercells, with Born charges found by perturbation theory with r²SCAN.", "The strongest bonds set the cubic forces' share, which says little of a loosely held atom.", "The carriers' medians are weighted by the heat that each mode carries, and that of the free path needn't be the product of the other two. These medians follow whichever modes still carry the heat, so more scattering can raise them.", "Branches are counted from the lowest at each wavevector.", "The phonons' mesh has 729 wavevectors, and a listed mode's share of the heat is that of all its equivalent wavevectors together. The modes nearest Γ also stand for the longer waves that the mesh misses, so their shares, and those of the lowest frequencies, depend on the mesh.", "Tunnelling between branches is in the conductivity, and is left out of the shares of the heat and of the medians.", "Wavevectors q are in the reciprocal axes of the conventional cell.", "The remaining notes are on the crystal's structure and ground state.", "The gap in r²SCAN is typically 20 to 30% too narrow, by our tests."], "structure": {"cell": {"a": 6.733, "c": 19.457}, "sites": [["Ca", "18f", -0.0001, 0.3288, 0.4142], ["S", "6c", 0, 0, 0.1666], ["F", "18f", -0.0001, 0.3331, 0.6267]], "relaxed_in": "r²SCAN", "starting_structure": "a calculated one from the Alexandria database"}, "values": {"conductivity_W_per_m_K": 4.2, "conductivity_by_axis_W_per_m_K": {"a": 4.0, "b": 4.0, "c": 4.5}, "isotopically_pure_conductivity_W_per_m_K": 4.2, "conductivity_in_100_nm_grains_W_per_m_K": 3.3, "conductivity_by_axis_within_one_100_nm_grain_W_per_m_K": {"a": 3.2, "b": 3.2, "c": 3.5}, "frequency_below_which_heat_is_carried_in_100_nm_grains_cm-1": {"50%": 86, "90%": 205}, "percent_of_heat_by_the_lowest_three_branches_in_100_nm_grains": 71, "lattice_thermal_diffusivity_mm2_per_s": 2.0, "isochoric_heat_capacity_MJ_per_m3_K": 2.06, "heat_carriers": {"median_free_path_nm": 20, "median_speed_km_per_s": 3.4, "median_lifetime_ps": 5.5, "percent_of_heat_capacity_that_carries_half_the_heat": 1.1}, "frequency_below_which_heat_is_carried_cm-1": {"50%": 76, "90%": 174}, "percent_of_heat_by_frequency_cm-1": {"0 to 25": 5, "25 to 50": 24, "50 to 75": 20, "75 to 100": 20, "100 to 125": 11, "125 to 150": 6, "150 to 175": 4, "175 to 200": 2, "200 to 225": 2, "225 to 250": 3, "over 250": 3}, "percent_of_heat_by_branch": {"1": 27, "2": 24, "3": 27, "4": 2, "5": 2, "6": 2, "7 to 42": 16}, "modes_that_carry_the_most_heat": [{"branch": 3, "at": "q = (1/9, 0, 0)", "equivalent_wavevectors": 6, "frequency_cm-1": 39, "speed_km_per_s": 6.1, "lifetime_ps": 16, "percent_of_heat": 4.0}, {"branch": 1, "at": "q = (1/9, 0, 0)", "equivalent_wavevectors": 6, "frequency_cm-1": 22, "speed_km_per_s": 3.5, "lifetime_ps": 37, "percent_of_heat": 3.0}, {"branch": 3, "at": "q = (0, 0, 1/3)", "equivalent_wavevectors": 2, "frequency_cm-1": 37, "speed_km_per_s": 6.5, "lifetime_ps": 29, "percent_of_heat": 2.7}, {"branch": 2, "at": "q = (1/9, 0, 0)", "equivalent_wavevectors": 6, "frequency_cm-1": 25, "speed_km_per_s": 3.9, "lifetime_ps": 25, "percent_of_heat": 2.6}, {"branch": 1, "at": "q = (1/9, 1/9, 1/3)", "equivalent_wavevectors": 6, "frequency_cm-1": 44, "speed_km_per_s": 3.4, "lifetime_ps": 46, "percent_of_heat": 2.5}, {"branch": 3, "at": "q = (0, 1/9, 1/3)", "equivalent_wavevectors": 6, "frequency_cm-1": 56, "speed_km_per_s": 6.4, "lifetime_ps": 10, "percent_of_heat": 2.4}, {"branch": 3, "at": "q = (1/9, 0, 1/3)", "equivalent_wavevectors": 6, "frequency_cm-1": 56, "speed_km_per_s": 6.4, "lifetime_ps": 10, "percent_of_heat": 2.4}, {"branch": 3, "at": "q = (2/9, −1/9, 1/3)", "equivalent_wavevectors": 6, "frequency_cm-1": 79, "speed_km_per_s": 6.1, "lifetime_ps": 9.0, "percent_of_heat": 1.5}], "heat_capacity_weighted_anharmonic_linewidth_percent_of_frequency": 2.4, "cubic_forces_at_classical_thermal_displacements_percent_of_harmonic": 20, "four_phonon_percent_of_heat_carrying_phonons_scattering": 8, "tunnelling_percent_of_conductivity": 12}, "ground_state": {"method": "r²SCAN", "program": "dft", "energy_above_hull_meV_per_atom": 69, "magnetic_order": "none"}, "notes_on_the_results": {"notes": ["The conductivity would be 10% higher without four-phonon scattering, and unchanged in the relaxation-time approximation.", "Our own correction for the longest sound waves, which phono3py's mesh samples poorly, gives 10% of the conductivity.", "The grains' walls are taken to scatter every phonon. The conductivity in grains includes 0.52 W/(m K) of tunnelling, which was calculated again with the walls' scattering added to the modes' widths. The values by axis within one grain include tunnelling.", "Tunnelling isn't calculated again for the mean values without four-phonon scattering and with one isotope of each element, but is held at 0.52 W/(m K).", "By the fitted force constants, the lowest optical mode at Γ is 131 cm⁻¹, with 92% of its kinetic energy on Ca; and the lowest mode of the waves that double the cell, at q = (0, 0, 3/2), is 93 cm⁻¹, moving the atoms mostly perpendicular to c, with 66% of its kinetic energy on Ca and 34% on F. A mode can be low because its atoms are heavy, so these shares needn't show which atom is held most loosely.", "A separate calculation of its harmonic spectrum, by frozen waves, found no imaginary mode at its own wavevectors."]}, "run_times": {"this_property": ["Drawing of randomly displaced supercells: 1 s on 4 vCPUs (AMD EPYC).", "r²SCAN single point, 104 runs: from 8 s (42 atoms, 9 k-points) to 46 s (70 atoms, 9 k-points) on 16 vCPUs, summing to 37 min.", "r²SCAN DFPT permittivity and Born charges with their ground state (14 atoms, 4×4×4 k-mesh, further k-points of its own for the field's response): 91 s on 16 vCPUs (Intel Xeon).", "phono3py and FourPhonon, phonon Boltzmann transport with three-phonon scattering and randomly sampled four-phonon processes, after a fit of force constants to given forces (14 atoms, 729 three-phonon q-points): 7.2 min on 16 vCPUs (AMD EPYC).", "Together these used 12 vCPU-hours."]}}